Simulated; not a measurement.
{"formula": "Rb2PtCl6", "space_group": "Fm-3m", "property": "point defect", "of": {"defect": "K on Rb's site"}, "method": {"name": "HSE06 supercell at one k-point, with the atoms held where r²SCAN+rVV10 left them after a search in PBEsol, and corrected for its size", "program": "VASP 6.6.1, with our DFT code for the band gap and the permittivities, and pydefect 0.10.1 for the correction"}, "notes": ["Charges from +2 to −2 were calculated, in a supercell of 54 atoms whose images lie 12.0 Å apart. There, at one mean-value k-point, away from Γ, VASP relaxed 15 defect structures with PBEsol, and then, with r²SCAN+rVV10, the best at each charge that the defect held. A relaxation stops, often at its first step in the second functional, once it is predicted to gain under 4 meV more in the first or 8 meV in the second, and that gain is counted. One that runs out of steps may have up to 50 meV left. The size correction (after Kumagai and Oba) uses a static permittivity of 5.4.", "An electron that might trap itself beside it wasn't sought. Only the nearest neighbours are listed, so longer bonds may be left out.", "In such a compound of Pt, HSE06's gap may be too wide as well as too narrow, and the levels' depths err with it.", "The remaining notes are on the crystal's structure and ground state.", "In our tests on compounds of Rh, Ir, Pd, Pt or Au with oxygen or a halogen, the gap in r²SCAN+rVV10 was typically 30 to 50% narrower than HSE06's, which may itself be too wide.", "With spin–orbit coupling a gap in r²SCAN+rVV10 is usually too narrow, so it needn't be nearer the real one than the gap without."], "caution": "Some of these results are doubtful; see the notes after them.", "values": {"host_band_gap_eV": 3.15, "stable_charges": [0], "further_charges_may_be_stable": true, "transition_levels": []}, "structure": {"cell": {"a": 9.824}, "sites": [["Rb", "8c", 0.25, 0.25, 0.25], ["Pt", "4a", 0, 0, 0], ["Cl", "24e", 0.2374, 0, 0]], "relaxed_in": "r²SCAN+rVV10", "starting_structure": "a measured one from the Crystallography Open Database"}, "ground_state": {"method": "r²SCAN+rVV10", "program": "our DFT code", "energy_above_hull_meV_per_atom": 0, "magnetic_order": "none"}, "notes_on_the_results": {"notes": ["VASP then ran HSE06 on two of the defect's structures and on the perfect cell, with the atoms held. Those are the states that were stable in r²SCAN or might become so, and the hybrid hasn't tested any other charge. The valence-band top is the perfect cell's highest level, moved by r²SCAN's step from its k-point to the true top, and the gap of 3.2 eV is HSE06's by our DFT code. These values leave out spin–orbit coupling, which narrows the ground state's gap by 0.14 eV.", "The study in r²SCAN has these doubts. A hole traps itself beside it by 0.22 eV, and in the perfect crystal by perhaps 0.18 eV, so the defect hardly binds it, and the energy and levels at a charge of +1 aren't counted. The hybrid ran only on its structures, so a level beside a charge of +1 isn't settled here either.", "The defect is neutral at every Fermi level, with no level found in the gap. No positive state was found to be stable in the gap (though the crossing (+1/0) lies only 0.17 eV inside the valence band). No negative state was found to be stable in the gap.", "Counting from the valence-band top, the study from r²SCAN+rVV10's energies, in the same gap, has (+1/0) at 0.22 eV. That study's energy at a charge of +1 isn't plain r²SCAN's, whose self-interaction tends to spread a carrier. The trapped hole's energy is taken from its orbital, as calculated in the same structure without that carrier. Not all of that study's levels are settled.", "At a charge of 0, it has 12 Cl at 3.43 to 3.46 Å, where Rb had 12 Cl at 3.48 Å."], "on_the_method": {"known_error": "This sort of defect wasn't checked systematically, but donors' levels deeper than 0.1 eV were 0.3 eV from measured ones on average, and anion vacancies' 0.5 eV."}}, "run_times": {"this_property": ["Our DFT code, r²SCAN single point, 2 runs (9 atoms): 5 s (4×4×4 k-mesh) and 9 s (6×6×6 k-mesh) on 4 vCPUs (AMD EPYC).", "Our DFT code, r²SCAN single point with band energies, 2 runs (9 atoms, 4×4×4 k-mesh): 6 s (bands at 3 k-points) and 9 s (bands at 20 k-points) on 4 vCPUs (AMD EPYC).", "Our DFT code, HSE06 single point (9 atoms, 4×4×4 k-mesh): 18 s on 16 vCPUs (AMD EPYC).", "Our DFT code, r²SCAN single point with band energies (9 atoms, 5×5×5 k-mesh, bands at 4 k-points): 9 s on 4 vCPUs (AMD EPYC).", "Our DFT code, r²SCAN DFPT Γ-point phonons, permittivity and Born charges with their ground state (9 atoms, 4×4×4 k-mesh, further k-points of its own for the field's response): 18 s on 16 vCPUs (AMD EPYC).", "pydefect, finite-size charge corrections, 18 runs: 2 to 4 s each on 4 vCPUs, summing to 42 s.", "Its runs, timed or not, include those on the perfect crystal, and the semilocal search for the defect's structures."]}}